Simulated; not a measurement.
{"formula": "Ca2Pt4Ga3Al", "space_group": "P-4m2", "property": "optical response and colour of a metal", "method": {"name": "r²SCAN", "program": "dft", "known_error": "In our tests on 21 metals, its reflectance near 633 nm missed the measured one by 4 percentage points in the median, but by 19 to 28 in copper, TiN and AuAl₂, and in an earlier test by 38 in VN."}, "notes": ["The spectrum is that of independent particles, without local fields or spin–orbit coupling. The free electrons' damping isn't calculated, but taken as 0.1 eV. The transitions between bands are smeared by 0.1 eV, and their lifetimes, which would smooth peaks and dips, are left out.", "A reflectance is a flat surface's at normal incidence, and the colour is that of its mirror reflection in daylight. They and ε are means over polarisations. The film is free-standing and has that mean ε, and the sunlight is AM1.5G. The sphere is far smaller than the wavelength, and a value for a range is a mean over photon energy.", "The lowest plasmon is taken as the first energy at which ε₁ rises through zero with an ε₂ under 2, or under 5 if that zero is sharp. The strongest peak of energy loss can lie far higher. Over 8 eV ε₁ often grazes zero, so the plasmon can be many eV wide, and another zero could have counted. Its energy hasn't been tested against measurement."], "values": {"unscreened_plasma_energy_of_free_electrons_eV": 4.16, "least_unscreened_plasma_energy_over_polarisations_eV": 3.34, "polarisation_of_plasmon_and_onset": "across c", "lowest_plasmon_eV": 13.89, "interband_onset_eV": null, "reflectance_percent": {"450 nm": 56, "550 nm": 70, "633 nm": 69, "650 nm": 69}, "permittivity_at_633_nm": {"ε1": -13, "ε2": 16}, "interband_ε2": {"0.5 eV": 87, "0.75 eV": 64, "1 eV": 50, "1.25 eV": 35, "1.5 eV": 25, "2 eV": 16, "3 eV": 6.4, "5 eV": 5.9}, "plasmonic_quality_−ε1/ε2_at_633_nm": 0.77, "colour_CIELAB": {"L*": 86, "a*": -3, "b*": 11, "C*": 11}, "sunlight_absorbed_by_an_opaque_piece_percent": 32, "daylight_through_a_10_nm_film_percent": 32, "width_of_hyperbolic_range_eV": 0.0, "absorption_of_a_small_sphere_in_water_um2_per_um3": {"400 to 700 nm": 28, "700 to 1350 nm": 4.1}, "mean_interband_ε2_from_800_to_2500_nm": 51}, "structure": {"cell": {"a": 4.124, "c": 10.874}, "sites": [["Ca", "2g", 0, 0.5, 0.248], ["Pt", "1a", 0, 0, 0], ["Pt", "1b", 0.5, 0.5, 0], ["Pt", "2g", 0, 0.5, 0.6354], ["Ga", "1c", 0.5, 0.5, 0.5], ["Ga", "2g", 0, 0.5, 0.8658], ["Al", "1d", 0, 0, 0.5]], "relaxed_in": "r²SCAN", "starting_structure": "a calculated one from the Alexandria database"}, "ground_state": {"method": "r²SCAN", "program": "dft", "energy_above_hull_meV_per_atom": 0, "magnetic_order": "none"}, "notes_on_the_results": {"notes": ["The free electrons' plasma energy is 4.16 eV (4.5 across c and 3.3 along c). The plasmon is given for light polarised across c, where the crystal conducts best. That polarisation's ε₁ first rises through zero at 4.97 eV, but with an ε₂ of 4.6 that is too damped to count as a plasmon. With such a loss a zero counts only if its width is under a fifth of its energy, and this one's width is 3.37 eV. The lowest zero that is sharp, or has little loss, is the plasmon at 13.89 eV.", "For light polarised across c, the ε₂ of the transitions between bands is already over 1 at 0.3 eV, the lowest energy that is looked at, so no onset is given. A clear window, in which it stays under 1 just above the plasmon, is looked for only where the plasmon lies under 5 eV.", "At 633 nm, by axis, ε is −9.3 + 18i across c and −19 + 13i along c. Depending on the polarisation, it reflects 64% across c and 79% along c, a contrast of 15 points.", "Between 0.5 and 5 eV, a small sphere of it in water absorbs with its most prominent peak at 3.00 eV, where its cross-section for each volume is 57 μm² per μm³ and ε is −2.9 + 3.4i. The sphere's plasmon needs ε₁ near −3.5 and a small ε₂.", "From 3.28 eV to 4.96 eV, ε₁ is negative for one polarisation and positive for another, and that is the widest of several such stretches. But to count as hyperbolic it has to be larger in size than ε₂ in both, and no such range is 0.05 eV wide. Within that stretch it comes nearest at 3.88 eV, where ε is −1.6 + 7.0i across c and 1.9 + 7.0i along c."]}, "run_times": {"this_property": ["r²SCAN single point with independent-particle optics (10 atoms, 324 k-points, 162-point k-mesh for the optics, 156 bands, k·p interpolation between the k-points): 2.0 min on 4 vCPUs (AMD EPYC)."]}}